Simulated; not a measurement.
{"material": "amorphous Ti₃₆Ge₃₁Hf₂₆La₇ oxide", "family": "optical oxide films and glasses", "design": {"base": "Ti", "second": "Hf", "second_percent": 26, "third": "Ge", "third_percent": 31, "fourth": "La", "fourth_percent": 7}, "nominal_atomic_percent": {"Ge": 10.46, "Hf": 8.77, "La": 2.36, "O": 66.27, "Ti": 12.14}, "method": "One cell of this glass, which learned potentials quenched from the melt and DFT then relaxed. One cell's values scatter about the glass's. Springs kept the hot anions from pairing. So fast a quench leaves more disorder than a real glass has, and the composition may really crystallise or unmix. VASP then calculated the cells in r²SCAN+rVV10 at one k-point, without spin. A learned potential proposes how the ions follow a strain or a field, and directions in which it slides are pinned. That can leave one cell's modulus a fifth too high. The moduli are Voigt's averages, an upper bound. Neighbours are counted within 1.32 times the cation's usual distance to its three nearest anions, and their means are over the cations. The mean bond length averages each kind of bond's median. The formation energy is from the elements' crystals and molecules, with no correction. The electrons' responses are plain r²SCAN's. The spectrum is of independent electrons on a finer mesh, with the empty bands raised by HSE06's shift. Tauc's line is fitted where α is 30,000 to 200,000 per cm, and no gap is given where it ends well below the cells' lowest transitions. The index is at 633 nm, from ε∞ in a finite field, with that spectrum's dispersion.", "check_against_measurements": {"summary": "Against measurements on dense films and bulk glasses of oxides and oxynitrides, this method's mean error, and its root-mean-square error in a change, were: density 1% low and 5% (45 cases); Young's modulus 18% low and 21% (29 cases); index 1% high and 3% (34 cases); dielectric constant κ 3% low and 37% (76 cases); Tauc gap 13% low and 23% (31 cases, and 1 with no value). Over amorphous materials of all sorts, they were 1% high and 2% for 50 bond lengths, and 1% high and 13% for 53 coordination numbers. No formation energy or thermal conductivity was compared.", "properties": {"density": {"bar": "met", "least_change_taken_as_resolved": "12%"}, "Young's modulus": {"bar": "missed, with an error in a change of 21% (23% among films), against a bar of 11% and 64% for predicting no change", "least_change_taken_as_resolved": "26%"}, "refractive index": {"bar": "missed, with an error in a change of 4.1% among films, against a bar of 3.5% and 19% for predicting no change", "least_change_taken_as_resolved": "7%"}, "dielectric constant κ": {"bar": "missed, with an error in a change of 37% (45% among films), against a bar of 15% and 90% for predicting no change", "least_change_taken_as_resolved": "57%"}, "Tauc gap": {"bar": "missed, with an error in a change of 23%, against a bar of 9% and 39% for predicting no change", "least_change_taken_as_resolved": "26%"}, "mean bond length": {"bar": "missed, with an error in a change of 2.7% among films, against a bar of 2% and 22% for predicting no change", "least_change_taken_as_resolved": "4%"}, "mean coordination number": {"bar": "missed, with an error in a change of 13% (15% among films), against a bar of 10% and 69% for predicting no change", "least_change_taken_as_resolved": "17%"}}}, "atoms_in_the_cell": {"Ge": 11, "Hf": 9, "La": 2, "O": 69, "Ti": 13}, "density_g_per_cm3": 5.696, "youngs_modulus_gpa": 121.085, "mean_coordination": 5.543, "mean_bond_length_angstrom": 2.002, "formation_energy_ev_per_atom": -2.941, "bulk_modulus_gpa": 107.593, "shear_modulus_gpa": 46.13, "failures": [], "structure_from_the_learned_potential": {"cubic_cell_side_angstrom": 10.888, "positions_angstrom": {"Ge": [[6.22, 6.254, 9.324], [1.517, 0.469, 7.719], [1.042, 8.055, 9.912], [3.301, 9.835, 2.006], [0.681, 5.047, 9.383], [6.244, 5.28, 3.815], [10.187, 1.273, 3.355], [7.09, 10.063, 0.801], [9.315, 8.957, 4.096], [8.744, 5.668, 7.76], [4.345, 2.786, 3.043]], "Hf": [[1.353, 7.576, 3.85], [0.225, 2.945, 5.68], [9.964, 2.156, 8.939], [5.553, 6.952, 1.324], [6.135, 0.689, 8.644], [8.735, 10.877, 6.955], [2.796, 3.081, 8.082], [4.92, 1.469, 5.713], [7.908, 3.037, 5.677]], "La": [[1.812, 1.87, 0.549], [9.694, 5.034, 3.034]], "O": [[8.653, 6.956, 6.6], [0.331, 0.926, 4.78], [6.306, 5.226, 0.139], [6.21, 6.016, 5.388], [9.544, 4.201, 5.437], [2.326, 0.328, 2.801], [4.696, 10.121, 3.11], [9.684, 10.219, 2.942], [0.638, 2.816, 7.773], [0.899, 7.146, 5.965], [3.801, 10.643, 5.613], [7.635, 8.661, 4.521], [6.854, 0.921, 6.442], [3.849, 5.863, 1.353], [0.161, 8.22, 8.398], [5.882, 3.346, 5.927], [7.061, 6.062, 2.499], [6.765, 8.74, 1.897], [10.808, 2.992, 3.511], [4.735, 9.891, 8.314], [0.883, 6.413, 10.455], [5.034, 7.347, 3.305], [9.491, 5.531, 0.778], [5.445, 8.746, 5.649], [3.82, 4.502, 6.701], [5.969, 10.398, 10.386], [5.362, 2.838, 1.518], [1.163, 5.821, 2.67], [2.26, 1.228, 9.074], [7.5, 9.349, 7.436], [8.747, 3.491, 9.62], [10.595, 0.791, 10.249], [6.103, 6.827, 7.619], [2.096, 9.725, 7.367], [6.092, 2.267, 9.851], [10.173, 7.52, 3.638], [9.35, 1.99, 6.71], [7.415, 3.935, 3.87], [10.702, 0.039, 7.691], [1.478, 4.42, 5.642], [2.875, 6.304, 4.457], [7.351, 0.666, 1.653], [10.709, 1.109, 1.706], [8.517, 1.637, 3.958], [1.507, 9.427, 4.892], [3.473, 3.252, 10.042], [3.387, 7.419, 6.936], [0.501, 3.513, 10.221], [2.096, 1.518, 6.391], [4.325, 8.609, 1.029], [4.576, 1.807, 7.68], [4.654, 4.499, 3.611], [8.18, 3.346, 1.484], [8.2, 0.776, 8.734], [2.098, 5.026, 8.329], [5.777, 1.828, 3.766], [0.48, 9.168, 0.257], [8.01, 6.108, 9.353], [9.819, 9.447, 5.761], [7.61, 4.412, 7.233], [5.346, 4.777, 8.828], [2.188, 8.555, 2.417], [10.369, 5.286, 8.116], [8.641, 9.698, 0.11], [3.27, 10.673, 0.393], [2.812, 3.4, 2.235], [3.424, 2.076, 4.424], [2.733, 8.429, 9.664], [5.597, 7.618, 10.204]], "Ti": [[2.462, 5.832, 6.251], [0.537, 8.751, 6.686], [5.798, 8.84, 3.735], [2.888, 5.238, 2.709], [5.616, 4.918, 6.859], [2.186, 0.3, 4.623], [7.078, 7.935, 6.427], [3.962, 9.095, 6.819], [4.195, 9.301, 10.21], [7.227, 2.208, 2.529], [10.178, 10.45, 0.659], [5.172, 3.559, 10.575], [8.253, 4.601, 0.08]]}}, "structure_relaxed_by_dft": {"cubic_cell_side_angstrom": 10.873, "positions_angstrom": {"Ge": [[6.214, 6.252, 9.315], [1.512, 0.474, 7.709], [1.059, 8.048, 9.895], [3.288, 9.816, 2.0], [0.685, 5.039, 9.371], [6.215, 5.304, 3.806], [10.165, 1.261, 3.349], [7.099, 10.046, 0.808], [9.292, 8.944, 4.092], [8.742, 5.658, 7.737], [4.345, 2.778, 3.044]], "Hf": [[1.342, 7.542, 3.846], [0.204, 2.95, 5.663], [9.965, 2.141, 8.915], [5.534, 6.946, 1.32], [6.139, 0.691, 8.638], [8.729, 0.001, 6.941], [2.804, 3.074, 8.082], [4.901, 1.464, 5.72], [7.875, 3.03, 5.662]], "La": [[1.821, 1.847, 0.543], [9.647, 5.029, 3.015]], "O": [[8.64, 6.969, 6.594], [0.336, 0.923, 4.781], [6.297, 5.232, 0.131], [6.195, 6.023, 5.393], [9.513, 4.205, 5.436], [2.301, 0.316, 2.795], [4.687, 10.116, 3.106], [9.658, 10.219, 2.947], [0.658, 2.797, 7.745], [0.88, 7.115, 5.949], [3.788, 10.612, 5.612], [7.613, 8.663, 4.536], [6.84, 0.922, 6.419], [3.843, 5.842, 1.361], [0.162, 8.21, 8.387], [5.857, 3.339, 5.927], [7.057, 6.059, 2.48], [6.756, 8.73, 1.908], [10.774, 2.99, 3.516], [4.729, 9.893, 8.306], [0.906, 6.403, 10.447], [5.038, 7.323, 3.316], [9.502, 5.507, 0.746], [5.429, 8.736, 5.651], [3.809, 4.479, 6.683], [5.97, 10.396, 10.379], [5.383, 2.841, 1.53], [1.144, 5.793, 2.677], [2.268, 1.226, 9.067], [7.47, 9.362, 7.436], [8.741, 3.486, 9.585], [10.601, 0.783, 10.227], [6.071, 6.838, 7.619], [2.082, 9.706, 7.366], [6.1, 2.28, 9.848], [10.145, 7.506, 3.624], [9.33, 1.999, 6.704], [7.383, 3.944, 3.871], [10.674, 0.066, 7.69], [1.471, 4.416, 5.615], [2.875, 6.29, 4.439], [7.359, 0.677, 1.647], [10.691, 1.115, 1.692], [8.493, 1.639, 3.968], [1.504, 9.393, 4.897], [3.481, 3.247, 10.039], [3.361, 7.405, 6.902], [0.515, 3.49, 10.19], [2.13, 1.51, 6.378], [4.311, 8.593, 1.035], [4.579, 1.81, 7.688], [4.637, 4.487, 3.618], [8.168, 3.359, 1.487], [8.194, 0.786, 8.723], [2.104, 5.017, 8.311], [5.781, 1.824, 3.782], [0.52, 9.165, 0.264], [8.004, 6.096, 9.33], [9.81, 9.437, 5.757], [7.585, 4.417, 7.212], [5.327, 4.772, 8.809], [2.184, 8.528, 2.425], [10.371, 5.267, 8.086], [8.647, 9.674, 0.105], [3.279, 10.66, 0.386], [2.812, 3.378, 2.216], [3.414, 2.05, 4.407], [2.752, 8.412, 9.626], [5.606, 7.631, 10.198]], "Ti": [[2.46, 5.805, 6.243], [0.537, 8.72, 6.667], [5.782, 8.836, 3.74], [2.869, 5.213, 2.711], [5.604, 4.918, 6.851], [2.176, 0.292, 4.619], [7.059, 7.94, 6.435], [3.944, 9.088, 6.816], [4.207, 9.29, 10.192], [7.207, 2.214, 2.529], [10.181, 10.436, 0.651], [5.171, 3.564, 10.567], [8.245, 4.585, 0.061]]}}, "run_times": ["melt and quench on the learned potential PET-MAD-S 1.6, 6 runs (98 to 104 atoms): 4,741 to 8,327 s each on 4 vCPUs (AMD EPYC).", "r²SCAN+rVV10 relaxation in VASP, 6 runs (98 to 104 atoms): 519 to 2,314 s each on 16 vCPUs (AMD EPYC, Intel Xeon).", "r²SCAN response to a field in VASP, 4 runs (98 to 101 atoms): 1,514 to 3,160 s each on 16 vCPUs (AMD EPYC, Intel Xeon).", "r²SCAN+rVV10 force constants in VASP, 4 runs (98 to 101 atoms): 1,145 to 2,871 s each on 16 vCPUs (AMD EPYC, Intel Xeon).", "r²SCAN+rVV10 elastic constants in VASP, 6 runs (98 to 104 atoms): 1,862 to 3,200 s each on 16 vCPUs (AMD EPYC, Intel Xeon).", "HSE06 levels in VASP, 4 runs (98 to 101 atoms): 229 to 468 s each on 16 vCPUs (AMD EPYC, Intel Xeon).", "r²SCAN optical spectrum in VASP, 4 runs (98 to 101 atoms): 618 to 903 s each on 16 vCPUs (AMD EPYC, Intel Xeon)."]}